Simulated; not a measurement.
{"material": "amorphous Dy₀.₇Ta₀.₃O₁.₃₁N₀.₃₃ on 4H-SiC", "family": "amorphous insulators on GaN and silicon carbide", "design": {"channel": "4H-SiC", "host": "Dy", "guest": "Ta", "share": 0.3, "nitrogen": 0.2}, "what": "one cell of amorphous Dy₀.₇Ta₀.₃O₁.₃₁N₀.₃₃", "formula": "Dy26Ta11N11O50", "method": "Quenched from the melt with the learned potential PET-MAD, which also gave the vibrations, and relaxed with its cell in r²SCAN (our DFT code). The gap with vibrations is from one snapshot, so its difference from the gap at rest is noisy. A gap is at Γ. It passes over one filled level for every 20 anions, and up to as many empty ones that are spread over fewer than ten atoms. The optical permittivity is from r²SCAN in VASP.", "check_against_measurements": {"summary": "Barriers for holes were compared with 18 photoemission values from three groups, mostly of simple oxides on GaN. A change of insulator within one group's values was 0.63 eV off, against 1.03 eV for predicting no change, but among the metal oxides alone it was hardly better than predicting no change. Barriers for electrons failed the same check (1.6 eV off, no better than no change), and oxynitrides, the interface's own dipole and the other properties are unchecked.", "properties": {"barrier for holes": {"bar": "missed, with an error in a change of 0.63 eV, where 0.5 was allowed and predicting no change gives 1.03", "least_change_taken_as_resolved": "0.65 eV"}}, "failed": {"barrier for electrons": "an error in a change of 1.63 eV, against a bar of 0.50 and 1.60 for predicting no change"}}, "known_limit": "Against 12 measured cases on GaN and SiC, ten of this method's conduction edges were within about 0.8 eV, as often high as low. MgO's was about 3 eV too low, and that of an oxide of Al and Ti 1.5 eV too high. So a change in the barrier for electrons between insulators was no better than predicting none. Where our DFT code holds a lanthanide's 4f shell in the core, it uses pslibrary's PAW files with an added f projector. That projector was set by agreement with VASP, so a repeat in VASP isn't wholly independent.", "caveats": ["The learned potential treated Dy as Y. DFT has Dy with its 4f shell in the core, so the edges leave out any 4f levels.", "By our own rule, a cell is partly crystallised if its cations' strongest Bragg peak is over half a perfect crystal's. Glassy ones have 0.15 to 0.4 of it, and some lie between.", "The hybrid's gaps of these glasses can miss those of real films by about 2 eV either way. Silica's is 9.9 eV against a measured 8.9 (Afanas'ev and Stesmans, 2000), and MgO's barriers on GaN are 2.3 eV for holes and 0.1 for electrons, against a measured 1.2 and 2.8 (Supardan and colleagues, 2019)."], "quench_ps": 13.8, "partly_crystallised": false, "density_g_cm3": 8.538, "optical_permittivity_zz": 4.469, "gap_ev": {"r2scan": 3.443, "hse06": 4.292, "dielectric_dependent_pbe0": 4.828, "dielectric_dependent_pbe0_with_vibrations": 4.686}, "cations": {"Dy": {"anions_around": 6.462, "median_bond_angstrom": 2.31}, "Ta": {"anions_around": 5.636, "median_bond_angstrom": 1.982}}, "largest_force_left_ev_angstrom": 0.035, "structure_from_learned_potential": {"lattice_angstrom": [[11.265, 0.0, 0.0], [0.0, 11.265, 0.0], [0.0, 0.0, 11.265]], "sites_fractional": [["O", 0.0155, 0.8075, 0.722], ["Ta", 0.9895, 0.166, 0.9094], ["N", 0.3057, 0.4027, 0.0511], ["O", 0.1095, 0.4471, 0.3663], ["Dy", 0.95, 0.4148, 0.749], ["Ta", 0.9975, 0.7153, 0.5779], ["N", 0.6603, 0.9889, 0.4145], ["Dy", 0.0606, 0.0122, 0.6296], ["O", 0.3244, 0.0885, 0.3381], ["O", 0.6923, 0.0237, 0.0873], ["Dy", 0.979, 0.1612, 0.222], ["O", 0.9134, 0.0814, 0.0414], ["O", 0.6052, 0.3997, 0.7521], ["O", 0.6107, 0.188, 0.9223], ["N", 0.1355, 0.6287, 0.5729], ["Dy", 0.2602, 0.0729, 0.1531], ["Dy", 0.8893, 0.7063, 0.8489], ["Dy", 0.2753, 0.2559, 0.9239], ["N", 0.696, 0.6181, 0.8216], ["Dy", 0.8097, 0.6372, 0.2681], ["O", 0.0863, 0.9973, 0.2495], ["O", 0.2024, 0.1611, 0.5748], ["Ta", 0.6899, 0.2582, 0.794], ["Dy", 0.1414, 0.4247, 0.1763], ["N", 0.9832, 0.8277, 0.0027], ["O", 0.4527, 0.6287, 0.2627], ["O", 0.4514, 0.2505, 0.4486], ["O", 0.7557, 0.4989, 0.4001], ["O", 0.4886, 0.5602, 0.001], ["Ta", 0.3586, 0.7673, 0.176], ["Ta", 0.653, 0.5509, 0.9676], ["O", 0.9931, 0.0319, 0.8144], ["Dy", 0.2499, 0.7581, 0.6817], ["N", 0.6679, 0.7691, 0.5855], ["N", 0.8558, 0.2606, 0.8482], ["N", 0.9486, 0.513, 0.1774], ["O", 0.9217, 0.5169, 0.9196], ["O", 0.7271, 0.6276, 0.0909], ["O", 0.9038, 0.7492, 0.4232], ["Ta", 0.7592, 0.8591, 0.4768], ["Dy", 0.6528, 0.2215, 0.1243], ["Dy", 0.4333, 0.4643, 0.6823], ["Dy", 0.0532, 0.8241, 0.1972], ["O", 0.6545, 0.2183, 0.3675], ["O", 0.2274, 0.9557, 0.7297], ["N", 0.246, 0.4434, 0.7847], ["Ta", 0.2043, 0.3264, 0.6698], ["O", 0.5324, 0.5282, 0.5229], ["Dy", 0.245, 0.578, 0.4237], ["Dy", 0.3809, 0.0651, 0.6814], ["O", 0.0573, 0.3654, 0.5961], ["O", 0.1587, 0.2366, 0.2293], ["O", 0.1454, 0.1096, 0.9885], ["O", 0.241, 0.8759, 0.101], ["O", 0.6786, 0.7588, 0.3438], ["O", 0.7142, 0.3965, 0.9943], ["O", 0.2854, 0.6217, 0.113], ["Dy", 0.5915, 0.7837, 0.7696], ["Dy", 0.5187, 0.712, 0.4444], ["O", 0.3817, 0.115, 0.0054], ["O", 0.1008, 0.2554, 0.8043], ["O", 0.0274, 0.3161, 0.0393], ["Dy", 0.3042, 0.5834, 0.9145], ["O", 0.2963, 0.4066, 0.5462], ["O", 0.4355, 0.9995, 0.5119], ["Ta", 0.5063, 0.1, 0.3878], ["O", 0.3466, 0.7435, 0.5118], ["Dy", 0.9347, 0.4029, 0.4457], ["Ta", 0.4122, 0.4806, 0.1537], ["O", 0.9275, 0.2157, 0.4028], ["O", 0.8075, 0.3568, 0.6124], ["O", 0.8292, 0.8473, 0.1849], ["O", 0.3312, 0.4296, 0.2958], ["O", 0.4343, 0.8549, 0.3052], ["Ta", 0.837, 0.9193, 0.0263], ["N", 0.7416, 0.8572, 0.9022], ["Dy", 0.7746, 0.1469, 0.5067], ["O", 0.4831, 0.835, 0.0795], ["Dy", 0.5319, 0.0039, 0.9646], ["O", 0.2159, 0.7503, 0.2976], ["O", 0.827, 0.2841, 0.1635], ["O", 0.8681, 0.9738, 0.5512], ["O", 0.2096, 0.7356, 0.8692], ["O", 0.4208, 0.6471, 0.7547], ["Dy", 0.5801, 0.3948, 0.3822], ["Dy", 0.6238, 0.9029, 0.2234], ["Ta", 0.8892, 0.4145, 0.0579], ["Dy", 0.717, 0.5408, 0.6234], ["O", 0.5198, 0.0847, 0.2201], ["Dy", 0.1388, 0.9074, 0.9101], ["O", 0.4832, 0.9426, 0.7929], ["O", 0.1175, 0.8713, 0.5206], ["O", 0.3592, 0.2466, 0.7434], ["O", 0.5512, 0.3868, 0.1875], ["Dy", 0.2731, 0.9075, 0.4174], ["O", 0.6626, 0.1532, 0.6723], ["Dy", 0.2557, 0.2638, 0.4026], ["N", 0.9004, 0.5972, 0.658]]}, "structure_after_r2scan": {"lattice_angstrom": [[11.249, -0.327, -0.327], [-0.327, 10.923, -0.097], [-0.327, -0.097, 11.369]], "sites_fractional": [["O", 0.0316, 0.8233, 0.7367], ["Ta", 0.9832, 0.1765, 0.9004], ["N", 0.3111, 0.3764, 0.0553], ["O", 0.1135, 0.4283, 0.3561], ["Dy", 0.9336, 0.4176, 0.7307], ["Ta", 0.0102, 0.7292, 0.5945], ["N", 0.6453, 0.9875, 0.4253], ["Dy", 0.0629, 0.0363, 0.6305], ["O", 0.3263, 0.0897, 0.3199], ["O", 0.771, 0.0405, 0.1797], ["Dy", 0.9609, 0.1268, 0.2415], ["O", 0.9094, 0.0973, 0.0297], ["O", 0.5771, 0.3787, 0.8242], ["O", 0.6296, 0.1374, 0.9629], ["N", 0.1433, 0.6424, 0.5861], ["Dy", 0.2431, 0.0755, 0.1415], ["Dy", 0.8862, 0.7039, 0.8499], ["Dy", 0.2762, 0.251, 0.902], ["N", 0.6914, 0.6084, 0.8228], ["Dy", 0.8051, 0.6413, 0.2596], ["O", 0.0896, 0.9726, 0.2476], ["O", 0.1878, 0.1793, 0.5555], ["Ta", 0.6762, 0.2366, 0.8381], ["Dy", 0.1476, 0.4145, 0.1664], ["N", 0.9782, 0.8409, 0.9905], ["O", 0.4589, 0.6333, 0.2602], ["O", 0.4568, 0.2392, 0.4599], ["O", 0.7544, 0.4967, 0.3819], ["O", 0.4976, 0.5544, 0.003], ["Ta", 0.3555, 0.7616, 0.1795], ["Ta", 0.6456, 0.5112, 0.9457], ["O", 0.9867, 0.0364, 0.808], ["Dy", 0.284, 0.7871, 0.6893], ["N", 0.666, 0.7791, 0.593], ["N", 0.8421, 0.2462, 0.8155], ["N", 0.9781, 0.5619, 0.1731], ["O", 0.9197, 0.5216, 0.9123], ["O", 0.7491, 0.5669, 0.0821], ["O", 0.8794, 0.735, 0.4594], ["Ta", 0.7576, 0.8686, 0.4884], ["Dy", 0.6805, 0.2213, 0.1546], ["Dy", 0.4451, 0.46, 0.6857], ["Dy", 0.0577, 0.7863, 0.1683], ["O", 0.6506, 0.2212, 0.3664], ["O", 0.2342, 0.9863, 0.727], ["N", 0.2573, 0.447, 0.7823], ["Ta", 0.1939, 0.3408, 0.6566], ["O", 0.5413, 0.535, 0.5257], ["Dy", 0.2323, 0.5793, 0.4355], ["Dy", 0.4101, 0.0809, 0.6715], ["O", 0.047, 0.3873, 0.5846], ["O", 0.1422, 0.2235, 0.2261], ["O", 0.1372, 0.1236, 0.9781], ["O", 0.2409, 0.8682, 0.0991], ["O", 0.68, 0.7619, 0.3453], ["O", 0.7297, 0.3574, 0.993], ["O", 0.2847, 0.6053, 0.1079], ["Dy", 0.5946, 0.7772, 0.7742], ["Dy", 0.5104, 0.7297, 0.4425], ["O", 0.3606, 0.092, 0.9824], ["O", 0.0923, 0.2577, 0.782], ["O", 0.0178, 0.3391, 0.0196], ["Dy", 0.3147, 0.5922, 0.9097], ["O", 0.2985, 0.4183, 0.5417], ["O", 0.4194, 0.997, 0.503], ["Ta", 0.5023, 0.09, 0.3778], ["O", 0.3417, 0.7513, 0.5077], ["Dy", 0.9278, 0.3862, 0.4102], ["Ta", 0.421, 0.4725, 0.1508], ["O", 0.9144, 0.1911, 0.4168], ["O", 0.7973, 0.3698, 0.5805], ["O", 0.8489, 0.8221, 0.1831], ["O", 0.3531, 0.4207, 0.2984], ["O", 0.4327, 0.8656, 0.306], ["Ta", 0.8422, 0.9242, 0.0407], ["N", 0.714, 0.8694, 0.9379], ["Dy", 0.7588, 0.1649, 0.5306], ["O", 0.4819, 0.8217, 0.0843], ["Dy", 0.5011, 0.9782, 0.9641], ["O", 0.2163, 0.7355, 0.2931], ["O", 0.8638, 0.3179, 0.199], ["O", 0.8588, 0.9922, 0.5707], ["O", 0.234, 0.7551, 0.868], ["O", 0.4284, 0.6509, 0.7559], ["Dy", 0.5631, 0.3956, 0.3831], ["Dy", 0.6317, 0.903, 0.2225], ["Ta", 0.8942, 0.4479, 0.066], ["Dy", 0.7431, 0.5757, 0.5634], ["O", 0.5301, 0.0753, 0.2078], ["Dy", 0.139, 0.9204, 0.8942], ["O", 0.4649, 0.9214, 0.7821], ["O", 0.1019, 0.8855, 0.5178], ["O", 0.3568, 0.2581, 0.7251], ["O", 0.5603, 0.3839, 0.1858], ["Dy", 0.2503, 0.9097, 0.4035], ["O", 0.6142, 0.1566, 0.6972], ["Dy", 0.2583, 0.2645, 0.3958], ["N", 0.9058, 0.6103, 0.6734]]}, "run_times": ["r²SCAN and HSE06 on the channel's crystal in our DFT code (8 atoms): 8 s on 16 vCPUs (Intel Xeon).", "melt, quench and vibrations of the glass with PET-MAD, 6 runs (98 atoms): 1,190 to 1,310 s each on 4 vCPUs (Intel Xeon).", "r²SCAN relaxation of the glass in our DFT code, 6 runs (98 atoms): 149 to 1,296 s each on 16 vCPUs (Intel Xeon).", "levels of the glass in our DFT code, once with HSE06 and twice with dielectric-dependent PBE0, 6 runs (98 atoms): 346 to 467 s each on 16 vCPUs (Intel Xeon).", "melt and quench of the insulator on the channel with PET-MAD, 10 runs (274 atoms): 552 to 1,794 s each on 16 vCPUs (AMD EPYC, Intel Xeon).", "r²SCAN relaxation of the stack in our DFT code, 10 runs (370 atoms): 168 to 828 s each on 16 vCPUs (Intel Xeon)."]}